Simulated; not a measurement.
{"formula": "Pd2InSn", "space_group": "Imma", "property": "plasma frequency and Fermi velocity", "method": {"name": "r²SCAN", "program": "The DFT code and BoltzTraP2 26.3.1", "known_error": "In our tests on 28 metals, its plasma frequencies missed the measured ones by 13% in the median and were mostly too high, most of all in the magnets Fe and FeSn, at 1.7 and 2.6 times the measured."}, "notes": ["BoltzTraP2 interpolated the bands from 593 irreducible k-points. The sums over the Fermi surface are at 300 K, without spin–orbit coupling. The plasma frequency is Drude's, unscreened. All electrons are taken to have one mean free path λ, which isn't calculated. Correlations that make electrons heavier are left out."], "structure": {"cell": {"a": 5.191, "b": 5.185, "c": 11.122}, "sites": [["Pd", "4e", 0, 0.25, 0.0783], ["Pd", "4e", 0, 0.25, 0.5795], ["In", "4e", 0, 0.25, 0.3337], ["Sn", "4e", 0, 0.25, 0.8365]], "relaxed_in": "r²SCAN", "starting_structure": "a calculated one from the Alexandria database"}, "values": {"plasma_frequency_eV": 5.25, "rms_fermi_velocity_1e5_m_per_s": 8.19, "resistivity_times_mean_free_path_1e-16_ohm_m2": 15.8, "lowest_plasma_frequency_eV": 5.18, "highest_plasma_frequency_eV": 5.32, "resistivity_times_mean_free_path_along_best_axis_1e-16_ohm_m2": 14.9, "resistivity_times_mean_free_path_along_worst_axis_1e-16_ohm_m2": 16.8}, "ground_state": {"method": "r²SCAN", "program": "dft", "energy_above_hull_meV_per_atom": 69, "magnetic_order": "none"}, "notes_on_the_results": {"notes": ["The plasma frequency is 5.32 eV along b, 5.26 along c and 5.18 along a, with a root mean square of 5.25. On their own k-mesh, these sums have 0.29 states per eV and atom at the Fermi level.", "The resistivity times λ is 14.9 × 10⁻¹⁶ Ω m² along b, 15.8 along a and 16.8 along c, with a harmonic mean of 15.8.", "The remaining notes are on the crystal's structure and ground state.", "Another structure of this formula, one from Alexandria in space group P2_1/c, lies 45 meV per atom below the crystal."]}, "run_times": {"this_property": ["r²SCAN single point with band energies (8 atoms, 288 k-points, bands at 110 k-points): 15 s on 4 vCPUs (AMD EPYC).", "r²SCAN single point with band energies, 4 runs (8 atoms, 288 k-points): from 9 s to 19 s (both of those: bands at 320 k-points) on 16 vCPUs, summing to 61 s.", "BoltzTraP2, band interpolation and Boltzmann transport, 3 runs (8 atoms, 5 bands): from 12 s (110 irreducible k-points) to 18 s (593 irreducible k-points) on 4 vCPUs (AMD EPYC), summing to 42 s.", "Together these used 20 vCPU-minutes."]}}